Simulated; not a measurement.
{"material": "amorphous SiO₂/largely crystalline HfO₂ with an oxide layer of Sm, at 3.6×10¹⁴ cations/cm²", "family": "thinner and thicker dipole layers between amorphous silica and largely crystalline hafnia", "design": {"dopant": "Sm", "codopant": null, "share": 50, "cations": 4}, "added_cations_1e14_per_cm2": {"Sm": 3.63}, "method": "Learned potentials made this structure. NEP89 quenched the two films, and PET-MAD relaxed them, and then, with every mass set to 25 u, melted the middle of the stack at 5000 K, held it at 3200 K for 4.5 ps, cooled it to 1400 K in 9 ps and then to 100 K, and relaxed it. r²SCAN in our DFT code at 500 eV (PAW, Γ point, dipole correction) then relaxed it for up to 12 steps, towards 0.12 eV/Å. Atoms tagged 0 stayed where the potentials put them, and those tagged 2 moved as one body. The undoped stacks' and crystalline oxides' values were calculated beforehand in our DFT code, with the same PAW files. A threshold shift is the vacuum step of a blank, which is the same stack with a layer of HfO₂, less this stack's. The learned potential is poor for open 4f shells, so it melted Y in place of Sm, and only the DFT relaxation tells the two apart. There Sm is trivalent, with its 4f electrons held in the core, so their levels are left out of the gap. The blank's layer has as many cations as this one. What HSE06 adds to the blank is taken from a blank with eight. No cell was tested for whether bonds still join the silica to the hafnia.", "check_against_measurements": "At this dose the method failed its check. With La, Al and Y, mean shifts from the blank were 0.165 V off, where predicting no shift gives 0.166, though the three came out in the measured order. From the stack with no layer, which wasn't the check's zero, they were 0.05 V off. The measured values were interpolated or scaled from other doses, and the other elements and quantities are unchecked at this one. No measured shift was compared for Sm.", "limits": "There is no silicon channel, gate metal or fixed charge, and the layer was put at the interface by hand. The potentials have no explicit long-range electrostatics. PET-MAD's energies favour large dipoles more than r²SCAN's do, so it probably exaggerates differences between layers. The slab's free faces can set its gap. The melt's height is fixed by an assumed volume for each oxide, which the added thickness mostly repeats.", "note": "This is one small glass. Its step scatters from glass to glass by 0.6 to 1.2 V, depending on the layer, so only the mean of many is a prediction. A state's shares are as our DFT code divides it among the atoms, and another division would give other shares.", "caution": "Some of these results are doubtful; see the notes after them.", "zero_of_the_shifts": "The blank only adds HfO₂ to HfO₂, which should shift nothing, yet its vacuum step lies 0.21 ± 0.05 V from that of the stack with no layer, for an unknown cause. So the zero of these shifts is unsure by about that much, and those from the blank were mostly more negative than the measured ones.", "threshold_shift_of_all_cells_V": {"mean": -0.344, "standard_error": 0.074, "cells": 128, "mean_from_the_stack_with_no_layer": -0.13}, "r2SCAN": {"vacuum_step_hafnia_less_silica_eV": -2.404, "slab_gap_eV": 3.497, "highest_filled_state_shares": {"O": 0.95, "Si": 0.0, "Hf": 0.04, "Sm": 0.01}, "lowest_empty_state_shares": {"O": 0.46, "Si": 0.0, "Hf": 0.54, "Sm": 0.0}, "threshold_shift_V": 1.181, "largest_force_left_eV_per_angstrom": 0.049, "dopants": {"Sm": {"effective_coordination_number": 5.08, "oxygen_bond_angstrom": 2.324, "share_of_its_oxygens_on_Si": 0.42, "share_of_its_oxygens_on_Hf": 0.74}}, "Si_O_Si_bridges": 43, "oxygens_on_one_Si": 10, "O_O_bonds": 0}, "structure_from_the_learned_potentials": {"cell_angstrom": [10.5, 10.5, 28.0], "elements": "O O Si O Si O Si O O O O Si O Si O O Si O O O O O O Si O O O O Si O O O Si Si Si O O Si O O Si O Si O O Si Si O O Si O Si Si O Si Si O O O O O O O O O O O Si O O Si Si Hf O O Hf O Hf Hf O O O O O O Hf O Hf O O O O O Hf Hf O Hf Hf O O Hf Hf O O Hf Hf Hf O O Hf O Hf O O O O O O Hf Hf O O O Hf O Hf O O O O O O O O O O O O Hf O O O Hf Hf O O Sm O O Sm O Sm Sm O", "tags": "1110001100010010101011111100111101111010010011000101000010111001101101012222221122122222112122221221112112112121112222121212112111211111211211211111111111", "positions_angstrom": [[7.03, 2.726, 10.439], [3.696, 5.677, 9.814], [1.117, 8.002, 11.146], [10.055, 2.446, 8.989], [4.059, 4.326, 6.039], [10.076, 6.903, 7.831], [5.05, 6.241, 10.515], [6.288, 8.404, 13.533], [9.13, 8.247, 5.952], [6.52, 6.773, 7.794], [8.006, 0.011, 5.884], [1.976, 0.323, 11.857], [5.602, 4.932, 5.973], [1.937, 6.441, 5.731], [1.601, 7.444, 9.696], [5.473, 0.71, 6.622], [4.907, 3.097, 13.862], [7.048, 4.171, 8.026], [6.908, 6.685, 15.548], [9.766, 10.467, 7.737], [8.808, 0.309, 10.139], [5.527, 7.685, 9.888], [4.912, 1.241, 10.029], [3.413, 1.586, 9.493], [3.228, 3.163, 9.747], [10.335, 8.823, 10.677], [3.003, 5.303, 5.193], [2.064, 6.485, 7.357], [7.065, 9.809, 13.01], [6.098, 4.227, 14.182], [1.18, 4.575, 9.142], [4.747, 6.332, 12.118], [3.913, 1.186, 6.466], [8.838, 9.29, 10.702], [7.332, 4.143, 9.654], [9.86, 10.404, 17.33], [2.014, 9.172, 11.866], [9.46, 9.825, 6.247], [6.344, 5.236, 10.347], [7.665, 1.368, 8.079], [1.809, 9.397, 5.989], [8.06, 8.151, 9.826], [6.841, 5.403, 6.971], [6.835, 9.361, 7.998], [7.28, 10.445, 14.493], [10.361, 3.819, 9.796], [6.793, 7.977, 8.853], [0.389, 10.054, 5.463], [3.007, 0.001, 5.756], [2.048, 3.603, 14.73], [3.948, 2.685, 5.747], [2.85, 4.547, 9.004], [1.074, 7.456, 8.192], [0.328, 6.162, 5.426], [9.141, 1.09, 8.753], [9.542, 6.713, 6.304], [0.882, 3.333, 13.666], [3.537, 4.511, 7.52], [3.09, 0.735, 12.922], [6.42, 0.368, 11.951], [1.004, 6.785, 12.151], [3.166, 1.264, 7.911], [1.465, 8.93, 7.552], [0.164, 3.425, 11.306], [2.307, 0.769, 10.326], [2.218, 7.992, 5.227], [8.967, 2.601, 13.258], [5.939, 1.735, 11.195], [8.254, 5.712, 6.191], [0.538, 1.011, 12.29], [6.946, 0.243, 7.128], [10.44, 2.508, 12.624], [9.861, 8.846, 22.369], [2.857, 2.349, 20.801], [8.106, 4.753, 22.796], [8.11, 0.938, 21.281], [9.855, 2.351, 20.798], [4.608, 0.938, 21.284], [0.319, 8.73, 16.092], [9.617, 2.127, 16.227], [2.857, 7.596, 20.784], [1.109, 9.99, 22.801], [8.167, 10.335, 19.227], [8.112, 9.995, 22.802], [9.859, 5.069, 20.982], [6.36, 8.847, 22.373], [6.358, 10.323, 20.992], [1.11, 6.184, 21.264], [8.91, 4.595, 9.786], [8.613, 2.743, 18.734], [4.606, 9.994, 22.807], [6.452, 0.095, 17.253], [9.864, 7.597, 20.782], [2.859, 3.602, 22.382], [6.358, 3.605, 22.377], [8.107, 2.309, 22.753], [5.016, 1.766, 17.102], [9.857, 3.603, 22.38], [9.86, 10.323, 20.986], [4.209, 6.493, 14.873], [5.789, 6.324, 13.894], [6.654, 8.906, 15.659], [4.61, 2.307, 22.758], [0.982, 5.445, 19.232], [6.158, 9.429, 18.959], [1.109, 0.938, 21.28], [9.748, 4.394, 18.642], [1.79, 7.799, 15.162], [1.109, 7.548, 22.74], [10.01, 9.393, 19.04], [1.109, 4.747, 22.798], [8.354, 6.76, 17.11], [9.943, 7.792, 17.894], [3.449, 3.86, 13.85], [6.359, 5.07, 20.976], [8.112, 7.554, 22.735], [6.354, 2.349, 20.797], [2.861, 5.067, 20.984], [2.969, 9.955, 18.761], [8.11, 6.187, 21.262], [4.394, 8.55, 18.608], [4.61, 4.751, 22.798], [3.61, 5.784, 18.323], [2.858, 8.845, 22.372], [8.917, 8.222, 15.647], [8.232, 1.318, 17.511], [1.104, 2.304, 22.754], [5.239, 2.605, 12.368], [9.158, 4.92, 16.726], [1.777, 5.03, 15.386], [6.361, 7.6, 20.783], [6.961, 8.135, 17.684], [8.353, 5.885, 19.052], [1.039, 3.146, 18.11], [6.885, 2.531, 16.589], [1.073, 0.35, 19.17], [4.612, 7.554, 22.735], [4.766, 0.565, 19.179], [2.66, 4.227, 18.888], [2.859, 10.322, 20.988], [4.678, 9.057, 15.77], [4.159, 3.144, 18.087], [4.609, 6.186, 21.263], [0.895, 1.448, 16.941], [1.783, 8.724, 17.71], [1.06, 10.46, 15.449], [3.428, 7.303, 16.82], [4.77, 1.922, 15.026], [2.174, 2.314, 15.654], [3.186, 0.06, 14.895], [3.147, 0.629, 17.169], [8.262, 3.465, 15.088], [2.36, 6.275, 13.68], [8.369, 9.258, 12.243]]}, "structure_after_r2SCAN": {"cell_angstrom": [10.5, 10.5, 28.0], "elements": "O O Si O Si O Si O O O O Si O Si O O Si O O O O O O Si O O O O Si O O O Si Si Si O O Si O O Si O Si O O Si Si O O Si O Si Si O Si Si O O O O O O O O O O O Si O O Si Si Hf O O Hf O Hf Hf O O O O O O Hf O Hf O O O O O Hf Hf O Hf Hf O O Hf Hf O O Hf Hf Hf O O Hf O Hf O O O O O O Hf Hf O O O Hf O Hf O O O O O O O O O O O O Hf O O O Hf Hf O O Sm O O Sm O Sm Sm O", "tags": "1110001100010010101011111100111101111010010011000101000010111001101101012222221122122222112122221221112112112121112222121212112111211111211211211111111111", "positions_angstrom": [[7.109, 2.728, 10.367], [3.731, 5.669, 9.85], [1.128, 8.06, 11.107], [10.055, 2.446, 8.989], [4.059, 4.326, 6.039], [10.076, 6.903, 7.831], [5.094, 6.25, 10.522], [6.465, 8.506, 13.494], [9.13, 8.247, 5.952], [6.52, 6.773, 7.794], [8.006, 0.011, 5.884], [2.118, 0.366, 11.832], [5.602, 4.932, 5.973], [1.937, 6.441, 5.731], [1.631, 7.42, 9.695], [5.473, 0.71, 6.622], [5.133, 3.231, 13.742], [7.048, 4.171, 8.026], [7.369, 6.694, 15.41], [9.766, 10.467, 7.737], [8.802, 0.327, 10.133], [5.538, 7.697, 9.889], [4.949, 1.256, 9.98], [3.44, 1.601, 9.473], [3.25, 3.172, 9.75], [10.412, 8.911, 10.523], [3.003, 5.303, 5.193], [2.064, 6.485, 7.357], [7.22, 9.897, 12.921], [6.336, 4.341, 14.023], [1.209, 4.584, 9.074], [4.836, 6.417, 12.136], [3.913, 1.186, 6.466], [8.892, 9.294, 10.626], [7.38, 4.165, 9.637], [10.244, 10.622, 17.241], [2.049, 9.208, 11.854], [9.46, 9.825, 6.247], [6.395, 5.255, 10.357], [7.665, 1.368, 8.079], [1.809, 9.397, 5.989], [8.086, 8.14, 9.806], [6.841, 5.403, 6.971], [6.835, 9.361, 7.998], [7.486, 10.58, 14.365], [10.409, 3.828, 9.757], [6.793, 7.977, 8.853], [0.389, 10.054, 5.463], [3.007, 0.001, 5.756], [2.313, 3.846, 14.642], [3.948, 2.685, 5.747], [2.875, 4.554, 9.004], [1.074, 7.456, 8.192], [0.328, 6.162, 5.426], [9.141, 1.09, 8.753], [9.542, 6.713, 6.304], [1.1, 3.592, 13.612], [3.537, 4.511, 7.52], [3.36, 0.725, 12.759], [6.516, 0.39, 11.854], [0.961, 6.903, 12.177], [3.166, 1.264, 7.911], [1.465, 8.93, 7.552], [0.346, 3.471, 11.243], [2.328, 0.772, 10.28], [2.218, 7.992, 5.227], [9.21, 2.732, 13.235], [6.009, 1.754, 11.106], [8.254, 5.712, 6.191], [0.777, 1.139, 12.388], [6.946, 0.243, 7.128], [10.684, 2.651, 12.622], [10.301, 9.121, 22.244], [3.298, 2.624, 20.675], [8.547, 5.028, 22.67], [8.55, 1.214, 21.155], [10.296, 2.626, 20.672], [5.049, 1.214, 21.158], [0.642, 8.965, 15.991], [9.979, 2.361, 16.156], [3.298, 7.872, 20.658], [1.55, 10.266, 22.676], [8.584, 10.543, 19.121], [8.553, 10.27, 22.676], [10.3, 5.345, 20.856], [6.8, 9.123, 22.248], [6.798, 10.599, 20.866], [1.551, 6.46, 21.138], [8.957, 4.607, 9.793], [8.998, 2.946, 18.646], [5.046, 10.27, 22.681], [6.858, 0.252, 17.109], [10.305, 7.872, 20.656], [3.3, 3.877, 22.256], [6.799, 3.881, 22.252], [8.547, 2.584, 22.627], [5.367, 1.953, 16.943], [10.298, 3.878, 22.254], [10.301, 10.599, 20.86], [4.57, 6.572, 14.895], [6.084, 6.426, 13.846], [7.034, 9.037, 15.581], [5.051, 2.582, 22.632], [1.468, 5.699, 19.098], [6.581, 9.649, 18.833], [1.55, 1.213, 21.154], [10.202, 4.575, 18.586], [2.227, 8.154, 15.067], [1.549, 7.824, 22.614], [10.487, 9.617, 18.922], [1.55, 5.022, 22.672], [8.732, 6.931, 17.06], [10.287, 8.022, 17.783], [3.694, 4.025, 13.729], [6.8, 5.346, 20.85], [8.552, 7.83, 22.609], [6.795, 2.625, 20.671], [3.301, 5.342, 20.858], [3.38, 10.22, 18.653], [8.55, 6.463, 21.136], [4.778, 8.81, 18.586], [5.051, 5.026, 22.672], [4.245, 5.962, 18.541], [3.299, 9.121, 22.246], [9.225, 8.454, 15.566], [8.61, 1.539, 17.406], [1.545, 2.579, 22.629], [5.369, 2.674, 12.264], [9.642, 5.141, 16.716], [2.112, 5.284, 15.313], [6.801, 7.875, 20.657], [7.286, 8.257, 17.6], [8.773, 6.102, 18.985], [1.431, 3.363, 18.081], [7.224, 2.736, 16.518], [1.503, 0.648, 19.067], [5.053, 7.829, 22.609], [5.184, 0.845, 19.043], [3.117, 4.414, 18.869], [3.299, 10.597, 20.862], [5.069, 9.09, 15.812], [4.44, 3.355, 17.822], [5.05, 6.461, 21.137], [1.264, 1.691, 16.85], [2.069, 8.986, 17.706], [1.362, 10.688, 15.37], [3.8, 7.408, 16.866], [5.061, 2.072, 14.909], [2.461, 2.57, 15.569], [3.509, -0.013, 14.771], [3.528, 0.796, 17.015], [8.575, 3.815, 15.01], [2.674, 6.536, 13.501], [8.503, 9.271, 12.185]]}, "notes_on_the_results": {"known_limit": "Where our DFT code holds a lanthanide's 4f shell in the core, it uses pslibrary's PAW files with an added f projector. That projector was set by agreement with VASP, so a repeat in VASP isn't wholly independent. "}, "run_times": ["melt and quench of 2 cells with the learned potential PET-MAD, 64 runs (154 atoms): 2,962 to 6,970 s each on 4 vCPUs (AMD EPYC).", "r²SCAN relaxation in our DFT code, 128 runs (154 atoms): 125 to 928 s each on 16 vCPUs (AMD EPYC, Intel Xeon).", "HSE06 single point in our DFT code, 4 runs (154 atoms): 391 to 704 s each on 16 vCPUs (AMD EPYC, Intel Xeon)."]}